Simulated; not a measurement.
{"formula": "Ga4SnO7", "space_group": "Pmn2_1", "property": "point defect", "of": {"defect": "O vacancy", "site": ["O", "4b", 0.1425, 0.1784, 0.651]}, "method": {"name": "DD-RSH-CAM supercell at one k-point, with the atoms held where r²SCAN left them after a search in PBEsol, and corrected for its size", "program": "VASP 6.6.1, with our DFT code for the band gap and the permittivities, and pydefect 0.10.1 for the correction", "known_error": "Seven anion vacancies' levels were 0.2 eV from measured ones on average."}, "notes": ["VASP then ran DD-RSH-CAM on four of the defect's structures and on the perfect cell, with the atoms held. Those are the states that were stable in r²SCAN or might become so, and the hybrid hasn't tested any other charge. The valence-band top is the perfect cell's highest level, moved by r²SCAN's step from its k-point to the true top, and the gap of 5.2 eV is DD-RSH-CAM's by our DFT code. These values leave out spin–orbit coupling, which hardly changes the ground state's gap. DD-RSH-CAM's share of exact exchange falls from 100% at short range to 28% at long range, which is the inverse of the crystal's electronic permittivity, and is half way between at 0.4 Å.", "Only the nearest neighbours are listed, so longer bonds may be left out.", "In our tests on nine oxides of Zn, Cd or main-group metals, DD-RSH-CAM's gap was always wider than the measured one, by 0.7 eV on average. So this gap may be too wide, and levels may lie nearer one edge or both than is given.", "The remaining notes are on the crystal's structure and ground state.", "The gap in r²SCAN is typically 20 to 30% too narrow, by our tests."], "caution": "Some of these results are doubtful; see the notes after them.", "structure": {"cell": {"a": 12.953, "b": 5.329, "c": 5.065}, "sites": [["Ga", "4b", 0.1195, 0.1704, 0], ["Ga", "4b", 0.2441, 0.681, 0.0185], ["Sn", "2a", 0, 0.6689, 0.3467], ["O", "2a", 0, 0.329, 0.1061], ["O", "4b", 0.1188, 0.8344, 0.0965], ["O", "4b", 0.1425, 0.1784, 0.651], ["O", "4b", 0.2253, 0.3591, 0.1608]], "relaxed_in": "r²SCAN", "starting_structure": "a calculated one from the Alexandria database"}, "values": {"host_band_gap_eV": 5.17, "stable_charges": [2, 0], "further_charges_may_be_stable": true, "transition_levels": [{"charges": "+2/0", "above_valence_band_eV": 2.54, "below_conduction_band_eV": 2.63}]}, "ground_state": {"method": "r²SCAN", "program": "our DFT code", "energy_above_hull_meV_per_atom": 95, "magnetic_order": "none"}, "notes_on_the_results": {"notes": ["Charges from +2 to 0 were calculated, in a supercell of 96 atoms whose images lie 10.7 Å apart. There, at one mean-value k-point, away from Γ, VASP relaxed ten defect structures with PBEsol, and then, with r²SCAN, the best at each charge that the defect held. A relaxation stops, often at its first step in the second functional, once it is predicted to gain under 4 meV more in the first or 8 meV in the second, and that gain is counted. One that runs out of steps may have up to 50 meV left. The size correction (after Kumagai and Oba) uses a static permittivity of 6.7 to 10.3 by axis. Of three sites it is on the one that is lowest at a charge of +2, by 0.55 and 2.29 eV in PBEsol. Its other charges were started only there, and on another site its levels may differ. Of the four sites that O has, only three were calculated.", "As the Fermi level rises through the gap, the defect's charge goes from +2 to 0. (+2/0) lies 2.54 eV above the valence-band top and 2.63 eV below the conduction-band bottom. It takes more than one electron at once (negative U), and there the charge +1 lies 0.77 eV higher. No negative state was found to be stable in the gap.", "Counting from the valence-band top, the study from r²SCAN's energies, in HSE06's gap of 3.9 eV, has (+2/0) at 1.56 eV. That puts (+2/0) 2.34 eV below HSE06's conduction-band bottom.", "At a charge of +2, one Ga atom nearby moves 1.5 Å away from the site, and then has 4 O at 1.81 to 1.92 Å, while one other Ga atom moves 0.9 Å away from the site. At a charge of 0, its 2 nearest Ga (at first 1.79 Å away) move about 0.3 Å inwards.", "At a charge of 0, DD-RSH-CAM leaves a force of 1.0 eV/Å, net of any in the perfect cell, on an atom, so that state might gain up to some tenths of an eV by relaxing.", "No run was made at a negative charge, since the search stops where PBEsol shows no level of the defect's own for more electrons, so such a state isn't ruled out."]}, "run_times": {"this_property": ["Our DFT code, r²SCAN DFPT permittivity and Born charges with their ground state (24 atoms, 36 k-points, further k-points of its own for the field's response): 29 s on 16 vCPUs (AMD EPYC).", "Our DFT code, RPA@r²SCAN dielectric matrix at one q-point with its ground state (24 atoms, 4 k-points, 1,458 empty bands, 150 eV screening cutoff): 2.7 min on 16 vCPUs (AMD EPYC).", "Our DFT code, DD-RSH-CAM single point (24 atoms, 18 k-points): 94 s on 16 vCPUs (Intel Xeon).", "Our DFT code, DD-RSH-CAM's screened stand-in single point with band energies (24 atoms, 18 k-points, bands at 1 k-point): 2.1 min on 16 vCPUs (AMD EPYC).", "Our DFT code, r²SCAN single point (24 atoms, 36 k-points): 19 s on 4 vCPUs (AMD EPYC).", "Our DFT code, HSE06 single point with band energies (24 atoms, 18 k-points, bands at 1 k-point): 94 s on 16 vCPUs (AMD EPYC).", "Our DFT code, r²SCAN single point with band energies (24 atoms, 64 k-points, bands at 4 k-points): 26 s on 4 vCPUs (AMD EPYC).", "Our DFT code, r²SCAN DFPT Γ-point phonons, permittivity and Born charges with their ground state (24 atoms, 36 k-points, further k-points of its own for the field's response): 2.2 min on 16 vCPUs (AMD EPYC).", "pydefect, finite-size charge corrections, 17 runs: 2 to 6 s each on 4 vCPUs (AMD EPYC), summing to 49 s.", "Its runs, timed or not, include those on the perfect crystal, and the semilocal search for the defect's structures."]}}